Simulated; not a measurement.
{"formula": "K2Be(SO4)2·2H2O", "space_group": "P2_1/c", "property": "electric field gradients and quadrupole couplings", "method": {"name": "r²SCAN", "program": "dft", "known_error": "In our tests on 74 crystals, 83 quadrupole couplings of various elements lay typically 10% from the measured ones, and within 25% four times in five, though small ones can be far off."}, "notes": ["The gradients are for atoms at rest. Vzz is the tensor's principal value of largest size. A coupling is the size of eQVzz/h, for the isotope's tabulated quadrupole moment Q (Stone, IAEA, INDC(NDS)-0833, 2021). A site's number counts its element's sites in the structure's order.", "Our tests had no ²H. Where water or a CH₃, NH₃ or NH₄ group turns, a measured coupling is an average, and can be far smaller.", "The remaining notes are on the crystal's structure and ground state.", "The gap in r²SCAN is typically 20 to 30% too narrow, by our tests."], "structure": {"cell": {"a": 11.109, "b": 11.551, "c": 7.281, "beta": 95.92}, "sites": [["K", "4e", 0.0917, 0.2413, 0.4771], ["K", "4e", 0.3891, 0.0982, 0.8227], ["Be", "4e", 0.233, 0.583, 0.9097], ["H", "4e", 0.0892, 0.5171, 0.6968], ["H", "4e", 0.1883, 0.5854, 0.5951], ["H", "4e", 0.2948, 0.7293, 0.3868], ["H", "4e", 0.4074, 0.6869, 0.9631], ["S", "4e", 0.1259, 0.5531, 0.2473], ["S", "4e", 0.3663, 0.1134, 0.3299], ["O", "4e", 0.01, 0.5948, 0.3059], ["O", "4e", 0.1294, 0.0732, 0.7414], ["O", "4e", 0.1353, 0.6039, 0.059], ["O", "4e", 0.1497, 0.5801, 0.711], ["O", "4e", 0.229, 0.5966, 0.3752], ["O", "4e", 0.269, 0.1867, 0.2406], ["O", "4e", 0.3101, 0.0312, 0.4611], ["O", "4e", 0.3251, 0.6906, 0.8963], ["O", "4e", 0.4254, 0.0458, 0.1954], ["O", "4e", 0.4521, 0.1852, 0.4491]], "relaxed_in": "r²SCAN", "starting_structure": "a calculated one from the Materials Project"}, "values": {"sites": {"K1": {"Vzz_1e21_V_per_m2": -0.69, "asymmetry": 0.66, "Vzz_axis": "at 47° to its shortest bond (to O)", "isotope": "39K", "quadrupole_coupling_size_MHz": 1.01, "highest_NQR_line_MHz": 0.541}, "K2": {"Vzz_1e21_V_per_m2": 1.36, "asymmetry": 0.34, "Vzz_axis": "at 62° to its shortest bond (to O)", "isotope": "39K", "quadrupole_coupling_size_MHz": 1.99, "highest_NQR_line_MHz": 1.01}, "Be": {"Vzz_1e21_V_per_m2": -0.077, "asymmetry": 0.61, "isotope": "9Be", "quadrupole_coupling_size_MHz": 0.099, "highest_NQR_line_MHz": 0.052}, "H1": {"Vzz_1e21_V_per_m2": 3.03, "asymmetry": 0.14, "isotope": "2H", "quadrupole_coupling_size_MHz": 0.21, "highest_NQR_line_MHz": 0.165}, "H2": {"Vzz_1e21_V_per_m2": 3.1, "asymmetry": 0.15, "isotope": "2H", "quadrupole_coupling_size_MHz": 0.214, "highest_NQR_line_MHz": 0.169}, "H3": {"Vzz_1e21_V_per_m2": 3.21, "asymmetry": 0.14, "isotope": "2H", "quadrupole_coupling_size_MHz": 0.222, "highest_NQR_line_MHz": 0.174}, "H4": {"Vzz_1e21_V_per_m2": 2.9, "asymmetry": 0.16, "isotope": "2H", "quadrupole_coupling_size_MHz": 0.201, "highest_NQR_line_MHz": 0.158}, "S1": {"Vzz_1e21_V_per_m2": 2.21, "asymmetry": 0.58, "isotope": "33S", "quadrupole_coupling_size_MHz": 3.71, "highest_NQR_line_MHz": 1.96}, "S2": {"Vzz_1e21_V_per_m2": 3.2, "asymmetry": 0.4, "isotope": "33S", "quadrupole_coupling_size_MHz": 5.36, "highest_NQR_line_MHz": 2.75}, "O1": {"Vzz_1e21_V_per_m2": 13.3, "asymmetry": 0.1, "isotope": "17O", "quadrupole_coupling_size_MHz": 8.21, "highest_NQR_line_MHz": 2.46}, "O2": {"Vzz_1e21_V_per_m2": 13.1, "asymmetry": 0.05, "isotope": "17O", "quadrupole_coupling_size_MHz": 8.14, "highest_NQR_line_MHz": 2.44}, "O3": {"Vzz_1e21_V_per_m2": 14.4, "asymmetry": 0.18, "isotope": "17O", "quadrupole_coupling_size_MHz": 8.89, "highest_NQR_line_MHz": 2.65}, "O4": {"Vzz_1e21_V_per_m2": -13.0, "asymmetry": 0.66, "isotope": "17O", "quadrupole_coupling_size_MHz": 8.02, "highest_NQR_line_MHz": 2.24}, "O5": {"Vzz_1e21_V_per_m2": 13.5, "asymmetry": 0.14, "isotope": "17O", "quadrupole_coupling_size_MHz": 8.38, "highest_NQR_line_MHz": 2.5}, "O6": {"Vzz_1e21_V_per_m2": 13.3, "asymmetry": 0.03, "isotope": "17O", "quadrupole_coupling_size_MHz": 8.24, "highest_NQR_line_MHz": 2.47}, "O7": {"Vzz_1e21_V_per_m2": 14.4, "asymmetry": 0.2, "isotope": "17O", "quadrupole_coupling_size_MHz": 8.92, "highest_NQR_line_MHz": 2.66}, "O8": {"Vzz_1e21_V_per_m2": -13.5, "asymmetry": 0.64, "isotope": "17O", "quadrupole_coupling_size_MHz": 8.33, "highest_NQR_line_MHz": 2.34}, "O9": {"Vzz_1e21_V_per_m2": 13.0, "asymmetry": 0.06, "isotope": "17O", "quadrupole_coupling_size_MHz": 8.07, "highest_NQR_line_MHz": 2.42}, "O10": {"Vzz_1e21_V_per_m2": 13.8, "asymmetry": 0.01, "isotope": "17O", "quadrupole_coupling_size_MHz": 8.57, "highest_NQR_line_MHz": 2.57}}}, "ground_state": {"method": "r²SCAN", "program": "dft", "energy_above_hull_meV_per_atom": 0, "magnetic_order": "none"}, "run_times": {"this_property": ["r²SCAN single point with electric field gradients (76 atoms, 40 k-points): 38 s on 16 vCPUs (AMD EPYC)."]}}